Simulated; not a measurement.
{"material": "amorphous SiO₂/largely crystalline HfO₂ with an oxide layer of Pa", "family": "dipole layers between amorphous silica and largely crystalline hafnia", "design": {"dopant": "Pa", "codopant": null, "share": 50}, "added_cations_1e14_per_cm2": {"Pa": 7.26}, "method": "Learned potentials made this structure. NEP89 quenched the two films, and PET-MAD relaxed them, and then, with every mass set to 25 u, melted the middle of the stack at 5000 K, held it at 3200 K for 4.5 ps, cooled it to 1400 K in 9 ps and then to 100 K, and relaxed it. r²SCAN at 500 eV (PAW, Γ point, dipole correction) then relaxed it for up to 12 steps, towards 0.12 eV/Å. Atoms tagged 0 stayed where the potentials put them, and those tagged 2 moved as one body. The undoped stacks' and crystalline oxides' values were calculated beforehand in the DFT code, with the same PAW files. A threshold shift is the vacuum step of a blank, which is the same stack with a layer of HfO₂, less this stack's.", "check_against_measurements": "This method missed its check: for six elements, differences between mean shifts were 0.32 V off, where 0.25 was allowed and predicting no change gives 0.44. That supports a large change's direction, and not its size. The other quantities are unchecked. No measured shift was compared for Pa.", "limits": "There is no silicon channel, gate metal or fixed charge, and the layer was put at the interface by hand. The potentials have no explicit long-range electrostatics. PET-MAD's energies favour large dipoles more than r²SCAN's do, so it probably exaggerates differences between layers. The slab's free faces can set its gap. The melt's height is fixed by an assumed volume for each oxide, which the added thickness mostly repeats.", "note": "This is one small glass. Its step scatters from glass to glass by 0.6 to 1.2 V, depending on the layer, so only the mean of many is a prediction. A state's shares are as the DFT code divides it among the atoms, and another division would give other shares.", "zero_of_the_shifts": "The blank only adds HfO₂ to HfO₂, which should shift nothing, yet its vacuum step lies 0.26 ± 0.05 V from that of the stack with no layer, for an unknown cause. So the zero of these shifts is unsure by about that much, and those from the blank were mostly more negative than the measured ones.", "threshold_shift_of_all_cells_V": {"mean": -0.263, "standard_error": 0.056, "cells": 127, "mean_from_the_stack_with_no_layer": 0.001}, "r2SCAN": {"vacuum_step_hafnia_less_silica_eV": -1.44, "slab_gap_eV": 2.816, "highest_filled_state_shares": {"Si": 0.0, "O": 0.94, "Hf": 0.04, "Pa": 0.01}, "lowest_empty_state_shares": {"Si": 0.0, "O": 0.11, "Hf": 0.0, "Pa": 0.89}, "threshold_shift_V": -0.642, "largest_force_left_eV_per_angstrom": 0.104, "dopants": {"Pa": {"effective_coordination_number": 5.96, "oxygen_bond_angstrom": 2.219, "share_of_its_oxygens_on_Si": 0.32, "share_of_its_oxygens_on_Hf": 0.68}}, "Si_O_Si_bridges": 40, "oxygens_on_one_Si": 16, "O_O_bonds": 0}, "structure_from_the_learned_potentials": {"cell_angstrom": [10.5, 10.5, 30.0], "elements": "Si Si Si O O Si O Si O O O O O Si O Si O Si O O O Si O O Si O O O O O Si Si Si O Si Si O Si O O O O Si O Si O O O O O Si Si O O O Si Si O O O Si O O Si O O O O O O O O Hf O O O Hf O O O O O O O O O O O Hf Hf O O O O Hf O Hf Hf Hf Hf Hf O O O O Hf O Hf O Hf Hf O O O O Hf O O Hf O Hf Hf Hf O O Hf Hf O Hf Hf O O O O Hf O O O O O O O O O Pa O O O O O O Pa O O Pa O O Pa O O O O Pa O O Pa O O Pa Pa O O", "tags": "1000001001111010101000100000111111001100000110100011111111101111011010001222122122122221111112211121212112121222112111222112211122122121112212211111111111111111111111111111", "positions_angstrom": [[2.263, 7.788, 13.159], [4.351, 6.326, 8.949], [2.448, 8.462, 8.1], [2.838, 4.144, 6.26], [7.627, 9.33, 5.402], [5.653, 1.527, 7.85], [5.042, 0.895, 9.156], [7.677, 0.293, 6.097], [6.146, 0.677, 6.53], [6.706, 4.718, 10.997], [3.731, 2.273, 18.177], [4.042, 6.169, 10.534], [4.338, 0.165, 13.362], [7.079, 5.138, 6.202], [6.243, 9.064, 13.197], [1.261, 4.443, 6.51], [1.412, 4.288, 10.932], [0.442, 7.311, 6.451], [4.992, 9.665, 10.923], [1.574, 8.473, 6.717], [0.241, 3.421, 5.709], [9.214, 2.897, 6.025], [6.546, 1.078, 12.294], [8.537, 1.519, 5.366], [8.112, 7.9, 6.032], [5.745, 7.101, 8.791], [7.882, 7.853, 7.653], [10.353, 6.924, 7.902], [9.366, 4.28, 10.072], [6.712, 7.895, 15.599], [0.042, 7.673, 9.35], [9.443, 10.203, 10.697], [9.086, 4.458, 13.546], [0.311, 6.335, 10.197], [7.291, 6.694, 8.642], [4.309, 4.074, 6.939], [1.97, 1.237, 12.974], [3.251, 9.408, 18.03], [3.362, 9.729, 8.448], [4.557, 2.524, 7.251], [8.149, 4.062, 5.641], [8.451, 0.153, 7.515], [8.473, 1.536, 8.383], [9.532, 8.839, 9.801], [4.012, 10.388, 9.802], [7.405, 5.312, 7.794], [1.452, 8.456, 9.352], [3.285, 7.091, 8.014], [7.002, 2.208, 8.453], [9.685, 7.836, 5.598], [5.553, 10.277, 12.321], [8.236, 5.209, 10.873], [8.116, 6.597, 10.007], [2.774, 4.225, 13.26], [6.018, 5.507, 14.036], [7.013, 1.974, 13.596], [1.783, 0.132, 11.823], [8.833, 0.962, 9.86], [0.35, 0.296, 11.152], [4.376, 4.826, 8.373], [1.432, 4.779, 12.525], [0.144, 4.089, 13.246], [1.954, 9.044, 12.188], [0.416, 4.772, 9.705], [0.984, 4.418, 8.13], [2.843, 0.549, 10.656], [2.343, 8.094, 17.727], [9.368, 2.627, 7.623], [2.969, 10.061, 19.523], [7.318, 6.586, 5.468], [1.026, 5.926, 5.872], [5.529, 4.662, 6.013], [4.998, 9.894, 20.288], [3.712, 6.324, 22.811], [6.2, 1.078, 24.571], [3.712, 9.824, 22.813], [7.273, 3.529, 20.495], [6.242, 6.325, 22.614], [0.995, 6.32, 22.635], [3.186, 2.206, 15.547], [6.199, 4.576, 24.568], [3.4, 1.071, 24.631], [4.537, 1.25, 20.993], [8.639, 8.072, 24.634], [0.954, 4.571, 24.591], [6.199, 8.081, 24.564], [8.969, 2.818, 22.819], [1.047, 6.324, 16.181], [9.142, 1.07, 16.214], [10.303, 4.872, 16.761], [5.014, 8.002, 20.942], [2.265, 3.871, 20.465], [1.897, 7.877, 20.601], [6.241, 9.831, 22.61], [2.251, 6.322, 24.214], [4.558, 4.394, 16.418], [1.554, 5.832, 20.516], [3.544, 2.23, 13.622], [10.087, 1.069, 23.114], [0.336, 2.764, 20.45], [7.492, 9.823, 24.199], [10.207, 8.503, 18.45], [0.996, 9.823, 22.633], [10.126, 10.274, 14.719], [7.885, 0.938, 14.518], [2.251, 2.82, 24.214], [8.681, 9.72, 12.05], [10.084, 4.569, 23.117], [1.288, 1.837, 19.024], [7.492, 6.322, 24.201], [2.251, 9.822, 24.215], [8.968, 9.82, 22.817], [2.888, 10.422, 16.85], [10.333, 0.858, 21.011], [6.244, 2.821, 22.611], [8.994, 6.928, 19.268], [7.398, 8.002, 18.883], [9.622, 7.734, 14.86], [7.492, 2.819, 24.2], [3.399, 8.072, 24.63], [4.83, 4.574, 23.095], [1.811, 1.895, 17.105], [6.847, 9.627, 17.688], [0.996, 2.816, 22.632], [3.715, 2.823, 22.815], [5.565, 6.312, 19.979], [4.006, 2.934, 20.049], [5.685, 6.088, 18.029], [4.829, 8.076, 23.093], [4.832, 1.074, 23.094], [0.443, 5.877, 18.87], [0.955, 8.073, 24.591], [8.638, 4.569, 24.632], [9.814, 8.02, 20.944], [10.085, 8.072, 23.116], [5.073, 4.524, 20.954], [4.733, 3.168, 12.173], [10.371, 4.689, 21.085], [0.956, 1.073, 24.591], [8.642, 1.068, 24.633], [10.311, 2.759, 16.448], [8.969, 6.321, 22.822], [3.398, 4.573, 24.629], [2.046, 8.452, 14.662], [0.478, 8.683, 16.278], [8.72, 5.901, 17.498], [8.72, 5.565, 12.395], [5.962, 3.041, 19.136], [3.454, 5.945, 19.39], [7.383, 1.204, 17.233], [7.512, 5.484, 20.153], [5.486, 2.465, 16.786], [8.925, 2.909, 19.766], [7.086, 3.762, 16.488], [3.051, 5.829, 17.235], [8.542, 9.556, 16.534], [1.479, 6.419, 12.757], [6.66, 5.793, 16.115], [6.572, 0.042, 19.437], [5.544, 10.214, 16.088], [9.027, 5.003, 15.063], [4.244, 7.045, 15.949], [0.764, 9.47, 20.209], [3.882, 7.472, 13.226], [4.818, 9.015, 18.3], [4.609, 8.844, 14.893], [5.674, 2.355, 14.467], [8.027, 3.213, 13.312], [4.932, 5.163, 12.239], [8.383, 9.174, 14.087], [1.795, 4.094, 17.295], [0.367, 0.286, 17.071]]}, "structure_after_r2SCAN": {"cell_angstrom": [10.5, 10.5, 30.0], "elements": "Si Si Si O O Si O Si O O O O O Si O Si O Si O O O Si O O Si O O O O O Si Si Si O Si Si O Si O O O O Si O Si O O O O O Si Si O O O Si Si O O O Si O O Si O O O O O O O O Hf O O O Hf O O O O O O O O O O O Hf Hf O O O O Hf O Hf Hf Hf Hf Hf O O O O Hf O Hf O Hf Hf O O O O Hf O O Hf O Hf Hf Hf O O Hf Hf O Hf Hf O O O O Hf O O O O O O O O O Pa O O O O O O Pa O O Pa O O Pa O O O O Pa O O Pa O O Pa Pa O O", "tags": "1000001001111010101000100000111111001100000110100011111111101111011010001222122122122221111112211121212112121222112111222112211122122121112212211111111111111111111111111111", "positions_angstrom": [[2.278, 7.5, 12.991], [4.351, 6.326, 8.949], [2.448, 8.462, 8.1], [2.838, 4.144, 6.26], [7.627, 9.33, 5.402], [5.653, 1.527, 7.85], [5.075, 0.867, 9.167], [7.677, 0.293, 6.097], [6.146, 0.677, 6.53], [6.657, 4.615, 10.878], [3.687, 1.585, 17.801], [4.038, 6.094, 10.524], [4.35, -0.198, 13.216], [7.079, 5.138, 6.202], [6.295, 8.738, 13.082], [1.261, 4.443, 6.51], [1.368, 4.106, 10.818], [0.442, 7.311, 6.451], [5.082, 9.407, 10.76], [1.574, 8.473, 6.717], [0.241, 3.421, 5.709], [9.214, 2.897, 6.025], [6.582, 0.732, 12.153], [8.537, 1.519, 5.366], [8.112, 7.9, 6.032], [5.745, 7.101, 8.791], [7.882, 7.853, 7.653], [10.353, 6.924, 7.902], [9.326, 4.21, 9.941], [6.534, 7.627, 15.568], [0.061, 7.616, 9.354], [9.492, 10.154, 10.605], [9.064, 4.126, 13.375], [0.297, 6.264, 10.193], [7.291, 6.694, 8.642], [4.309, 4.074, 6.939], [1.904, 0.897, 12.981], [3.138, 8.864, 17.787], [3.362, 9.729, 8.448], [4.557, 2.524, 7.251], [8.149, 4.062, 5.641], [8.451, 0.153, 7.515], [8.473, 1.536, 8.383], [9.514, 8.777, 9.734], [4.099, 10.29, 9.778], [7.405, 5.312, 7.794], [1.468, 8.404, 9.361], [3.285, 7.091, 8.014], [7.002, 2.208, 8.453], [9.685, 7.836, 5.598], [5.592, 9.938, 12.207], [8.198, 5.085, 10.771], [8.088, 6.544, 10.024], [2.775, 3.885, 13.092], [6.034, 5.199, 13.881], [7.063, 1.64, 13.43], [1.798, -0.124, 11.751], [8.852, 0.946, 9.853], [0.467, 0.164, 10.93], [4.376, 4.826, 8.373], [1.421, 4.489, 12.42], [0.141, 3.791, 13.131], [1.868, 8.767, 12.061], [0.382, 4.712, 9.655], [0.984, 4.418, 8.13], [2.999, 0.388, 10.767], [2.293, 7.509, 17.499], [9.368, 2.627, 7.623], [2.773, 9.435, 19.262], [7.318, 6.586, 5.468], [1.026, 5.926, 5.872], [5.529, 4.662, 6.013], [4.911, 9.279, 20.025], [3.313, 5.64, 22.466], [5.801, 0.394, 24.225], [3.314, 9.14, 22.468], [7.034, 2.859, 20.176], [5.843, 5.641, 22.268], [0.596, 5.636, 22.289], [3.17, 1.744, 15.33], [5.8, 3.892, 24.222], [3.001, 0.387, 24.286], [4.259, 0.605, 20.645], [8.24, 7.388, 24.288], [0.555, 3.887, 24.245], [5.8, 7.397, 24.218], [8.57, 2.134, 22.474], [0.991, 5.867, 15.98], [9.151, 0.667, 16.176], [10.241, 4.438, 16.572], [4.714, 7.356, 20.606], [1.984, 3.376, 20.403], [1.673, 7.262, 20.389], [5.842, 9.147, 22.264], [1.852, 5.638, 23.869], [4.58, 3.938, 16.176], [1.25, 5.232, 20.257], [3.561, 1.864, 13.432], [9.688, 0.385, 22.768], [0.108, 2.171, 20.157], [7.093, 9.139, 23.853], [10.162, 7.862, 18.152], [0.597, 9.139, 22.288], [10.198, 9.903, 14.669], [7.953, 0.649, 14.4], [1.852, 2.136, 23.868], [8.812, 9.657, 12.002], [9.685, 3.885, 22.771], [1.53, 1.474, 18.929], [7.093, 5.638, 23.855], [1.852, 9.138, 23.869], [8.57, 9.136, 22.472], [2.711, 9.785, 16.533], [10.115, 0.24, 20.632], [5.845, 2.137, 22.266], [8.713, 6.273, 19.021], [7.341, 7.5, 18.492], [9.663, 7.408, 14.596], [7.093, 2.135, 23.855], [3.0, 7.388, 24.285], [4.432, 3.89, 22.749], [1.813, 1.421, 16.873], [6.808, 9.161, 17.41], [0.597, 2.132, 22.286], [3.316, 2.139, 22.47], [5.178, 5.586, 19.807], [3.566, 2.235, 19.703], [5.378, 5.65, 17.842], [4.43, 7.392, 22.747], [4.433, 0.39, 22.748], [0.15, 5.183, 18.573], [0.556, 7.389, 24.246], [8.239, 3.885, 24.286], [9.581, 7.356, 20.618], [9.686, 7.388, 22.771], [4.702, 3.789, 20.64], [4.769, 2.901, 12.022], [9.997, 4.043, 20.749], [0.557, 0.389, 24.246], [8.243, 0.384, 24.287], [10.304, 2.333, 16.316], [8.57, 5.637, 22.476], [2.999, 3.889, 24.284], [2.076, 8.07, 14.518], [0.486, 8.255, 16.093], [8.514, 5.404, 17.197], [8.713, 5.303, 12.3], [5.725, 2.416, 18.827], [3.153, 5.314, 19.128], [7.393, 0.735, 17.137], [7.205, 4.843, 19.825], [5.495, 1.944, 16.564], [8.686, 2.252, 19.426], [7.029, 3.327, 16.328], [3.03, 5.331, 16.953], [8.546, 9.125, 16.297], [1.506, 6.115, 12.66], [6.533, 5.358, 15.979], [6.519, -0.574, 19.262], [5.456, 10.018, 15.927], [8.933, 4.59, 14.9], [4.202, 6.566, 15.651], [0.565, 8.836, 19.919], [3.9, 7.232, 13.019], [4.73, 8.581, 17.98], [4.617, 8.462, 14.788], [5.704, 1.993, 14.272], [8.051, 2.866, 13.047], [4.896, 4.878, 12.102], [8.449, 8.908, 13.938], [1.816, 3.599, 17.032], [0.298, -0.129, 17.137]]}, "run_times": ["melt and quench of 2 cells with the learned potential PET-MAD, 64 runs (172 atoms): 2,159 to 5,336 s each on 4 vCPUs (AMD EPYC, Intel Xeon).", "r²SCAN relaxation, 128 runs (172 atoms): 265 to 5,356 s each on 16 vCPUs (AMD EPYC, Intel Xeon).", "HSE06 single point, 4 runs (172 atoms): 489 to 1,378 s each on 16 vCPUs (AMD EPYC, Intel Xeon)."]}